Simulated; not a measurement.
{"formula": "CeNiAl4", "space_group": "Cmcm", "property": "magnetic ordering temperature, exchange couplings and magnons", "method": {"name": "r²SCAN linear response, with a classical Monte Carlo", "program": "The DFT code and UppASD 6.0.2"}, "notes": ["The spins are turned slightly, with all the electrons free to relax, and the energy is mapped on E = −Σ J e·e over pairs of unit vectors, so a positive J favours parallel spins.", "The response is on a k-mesh of 216 points, with 252 empty bands and a smearing of 0.1 eV.", "The Curie–Weiss temperature is much rougher than an ordering temperature, and can have the wrong sign where couplings compete.", "The remaining notes are on the crystal's structure and ground state.", "r²SCAN leaves the 4f electron of trivalent Ce at the Fermi level, which can make an insulator a metal. A partly filled 4f shell has several states in r²SCAN, and a calculation can end in one that is up to 0.1 eV per atom above the lowest.", "r²SCAN can give a metal moments that are too large, or that the real one lacks, and can choose the wrong order."], "caution": "Some of these results are doubtful; see the notes after them.", "values": {"neel_temperature_K": null}, "structure": {"cell": {"a": 4.113, "b": 15.631, "c": 6.597}, "sites": [["Ce", "4c", 0, 0.3856, 0.25], ["Ni", "4c", 0, 0.7257, 0.25], ["Al", "4a", 0, 0, 0], ["Al", "4c", 0, 0.5789, 0.25], ["Al", "8f", 0, 0.1911, 0.0537]], "relaxed_in": "r²SCAN", "starting_structure": "a calculated one from the Materials Project"}, "measured": ["Measurements find no magnetic order, down to 0.1 K, by electrical resistivity, on a single crystal (Mizushima et al., Journal of the Physical Society of Japan, 1996)."], "ground_state": {"method": "r²SCAN", "program": "dft", "energy_above_hull_meV_per_atom": 1, "magnetic_order": "antiferromagnetic"}, "notes_on_the_results": {"notes": ["Because of the f moments of Ce, none of the figures below is given as a value.", "In this calculation it is a metal. Its spins are Ce 0.82 μB, with what they induce around them. Spin–orbit coupling is left out, and the functional describes the f moments of Ce badly, so what follows may be far from the truth.", "The chief couplings in meV, each with the first atom's number of such neighbours and how their spins lie: Ce–Ce −4.12 (2 at 4.11 Å, opposed), −2.95 (1 at 4.87 Å, opposed), −0.66 (1 at 4.87 Å, parallel), −0.51 (2 at 5.75 Å, half opposed), +0.26 (2 at 5.75 Å, half opposed), −0.63 (1 at 6.37 Å, opposed), −0.25 (1 at 6.37 Å, opposed), +0.06 (2 at 6.37 Å, parallel), −0.55 (2 at 6.60 Å, opposed), +0.34 (2 at 7.77 Å, parallel), +0.20 (2 at 7.77 Å, parallel). They are chosen by strength, number and nearness, and the strongest left out is Ce–Ce +0.48 (1 at 10.52 Å, parallel), −0.06 (1 at 10.52 Å, opposed).", "All of one atom's couplings add up to: Ce +13.6 meV. In such a sum each counts as positive where it favours this order. The model fades them out between 7 and 14 Å, and each sum is of the faded ones, though the chief couplings are given whole. Pairs that the crystal's symmetry relates have different couplings in this order, which no Heisenberg model on a rigid lattice would give. One cause may be that the order strains the cell, so that the pairs' lengths differ from those listed by up to 0.02 Å. The couplings are therefore averaged for all but the magnons, and then add up to: Ce +9.81 meV. In the model, parallel spins lie 11 meV per spin above this order, with the structure held.", "Cooled in UppASD, the model ends in a spiral or canted state, 0.34 meV per spin below this order. That gain is 6.6% of the cooled state's energy. In that state the Ce–Ce pairs at 4.87 Å that are parallel in this order have a mean cosine of −0.38, and the Ce–Ce pairs at 4.87 Å that are opposed in this order have a mean cosine of −0.38.", "In a classical Monte Carlo (UppASD) the cooled state orders at 15 K, against 40 K in mean field. That state isn't the collinear order that was calculated. Couplings from small turns may not hold so far from the calculated order, so they suggest only that turning some spins would lower it. In one direction its order has next to no stiffness, since its layers or chains are hardly coupled or since couplings cancel, and a lone layer or chain of such spins never quite orders. So the Monte Carlo's figure is only an estimate: the temperature at which the order spreads across the finite sample that was simulated, or across one of its layers. Whether and where the real crystal orders would depend on its anisotropy and on quantum fluctuations, which are left out. The Curie–Weiss temperature is −50 K.", "The remaining notes are on the crystal's structure and ground state.", "In its magnetic order, a distortion shifts atoms by up to 0.01 Å, which is averaged out in the structure that is given."]}, "run_times": {"this_property": ["r²SCAN single point (24 atoms, 48 k-points, spin-polarised, light settings): 3.8 min on 16 vCPUs (AMD EPYC).", "r²SCAN single point with exchange couplings (24 atoms, 216 k-points, spin-polarised): 47 min on 32 vCPUs (AMD EPYC).", "UppASD, classical Heisenberg Monte Carlo temperature scan with the model's ground state and spin waves (4 spins and 224 couplings per cell, supercells of some thousands of spins): 2.8 min on 16 vCPUs (AMD EPYC).", "Together these used 27 vCPU-hours."]}}